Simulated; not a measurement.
{"formula": "LaW2B6", "space_group": "Immm", "property": "relaxed structure and formation energy", "method": {"name": "r²SCAN", "program": "our DFT code", "known_error": "On alloys and other crystals with few anions or none in our tests, it missed measured formation enthalpies by 0.05 eV per atom and volumes by 1.5% on average. Its competing phases and elements may have used any of our builds. Put on one zero, their energies agreed within 0.13 meV per atom in nine of ten, but about one magnetic run in fifty ended in another state."}, "notes": ["A learned potential took the relaxation's first steps, and DFT finished it. No distortion of lower symmetry was looked for, except any that an order of spins or orbitals brings, so the crystal may be unstable against one.", "The values with spin–orbit coupling rest on a further run, with no atom moved. All the others leave it out. In our tests on six compounds, our DFT code and VASP differed by 0.01 eV per atom on average in the coupling's effect on the formation energy.", "The hull is built from a list of measured and predicted phases of these elements, in the same method. Most of those were relaxed by a learned potential and then loosely by DFT, which in a few left the potential's cell as it was.", "In our tests the cohesive energies of 22 transition metals missed by 0.4 eV per atom on average, and a compound carries its elements' errors in proportion.", "The states at the Fermi level are averaged over about 0.1 eV.", "A label such as B1 counts that element's sites, in the structure's order.", "Our list of phases has no other structure of this formula, so none was compared."], "structure": {"cell": {"a": 3.181, "b": 7.061, "c": 8.61}, "sites": [["La", "2a", 0, 0, 0], ["W", "4j", 0.5, 0, 0.347], ["B", "4h", 0, 0.1625, 0.5], ["B", "8l", 0, 0.2375, 0.3055]], "relaxed_in": "r²SCAN", "before_relaxation": {"source": "a calculated one, made by putting other elements into a structure from the Materials Project or the Crystallography Open Database and relaxing it with the learned potential PET-OMat", "space_group": "Immm", "cell": {"a": 3.186, "b": 7.062, "c": 8.631}, "sites": [["La", "2a", 0, 0, 0], ["W", "4j", 0.5, 0, 0.3466], ["B", "4h", 0, 0.1642, 0.5], ["B", "8l", 0, 0.2376, 0.3054]]}}, "values": {"formation_energy_eV_per_atom": -0.473, "energy_above_hull_meV_per_atom": 42, "cohesive_energy_eV_per_atom": 6.81, "band_gap_eV": 0.0, "states_at_fermi_level_per_eV_per_atom": 0.27, "unenhanced_sommerfeld_coefficient_mJ_per_K2_per_mol_of_atoms": 0.63, "density_g_per_cm3": 9.81, "volume_Å3_per_atom": 10.74, "magnetic_order": "none", "formation_energy_with_spin_orbit_eV_per_atom": -0.461, "band_gap_with_spin_orbit_eV": 0.0, "states_at_fermi_level_with_spin_orbit_per_eV_per_atom": 0.28, "dimensions_of_bonding": 3, "is_polar": false, "nearest_neighbours_Å": {"B–B": 1.76, "W–B": 2.27, "La–B": 2.86}, "neighbours": {"La": "16 B (4 at 2.86, 8 at 2.96 and 4 at 3.12 Å), 2 La at 3.18 Å and 8 W (4 at 3.38 and 4 at 3.77 Å)", "W": "10 B (2 at 2.27, 4 at 2.34 and 4 at 2.36 Å), 3 W (1 at 2.63 and 2 at 3.18 Å) and 4 La (2 at 3.38 and 2 at 3.77 Å)", "B1": "2 B at 1.76 Å (145° apart), 4 W at 2.36 Å and 2 La at 2.86 Å", "B2": "3 B (1 at 1.76 and 2 at 1.86 Å), 3 W (1 at 2.27 and 2 at 2.34 Å) and 3 La (2 at 2.96 and 1 at 3.12 Å)"}, "lowest_mixture_of_other_formulas": [{"formula": "LaB4", "space_group": "P4/mbm", "share_of_atoms": 0.556, "formation_energy_eV_per_atom": -0.623, "structure_is_from": "the Materials Project"}, {"formula": "WB", "space_group": "I4_1/amd", "share_of_atoms": 0.444, "formation_energy_eV_per_atom": -0.379, "structure_is_from": "the Materials Project"}], "energy_above_that_mixture_meV_per_atom": 42}, "notes_on_the_results": {"notes": ["The formation energy is relative to double hcp La, bcc W and α-rhombohedral B.", "No lower state came from starting with parallel spins."]}, "run_times": {"relaxation_and_ground_state": ["The learned potential PET-MAD, first guess at the structure, which DFT may not use (9 atoms): 12 s on 4 vCPUs (AMD EPYC).", "Our DFT code, r²SCAN single point, 5 runs (9 atoms): from 7 s (375 k-points, light settings) to 16 s (1,029 k-points) on 4 vCPUs (AMD EPYC), summing to 56 s.", "Our DFT code, r²SCAN relaxation (9 atoms, 432 k-points, 8 steps): 12 s on 16 vCPUs (AMD EPYC).", "Our DFT code, r²SCAN single point with band energies (9 atoms, 432 k-points, bands at 356 k-points): 8 s on 16 vCPUs (AMD EPYC).", "Our DFT code, r²SCAN single point with density of states (9 atoms, 192 k-points, 1,536-point k-mesh for the density of states): 12 s on 4 vCPUs (AMD EPYC).", "Our DFT code, r²SCAN+SOC single point with density of states (9 atoms, 192 k-points, 1,536-point k-mesh for the density of states): 15 s on 16 vCPUs (AMD EPYC).", "Together these used 15 vCPU-minutes."]}}